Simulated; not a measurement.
{"series": "Ru(CH3C(CH2)C(CH2)CH2)*, on the clean faces of conductors", "what_changes": "the face", "about": "These values are gathered from the members' own records, and the series may have further members that aren't given here. A pair of members is compared in the methods that have both. The methods disagree on it if two put it in opposite orders, each by more than any stated margin, and it's otherwise too close to tell if one is within that margin. Signs are counted likewise. A percentage is null where the mean size is within the margin. Agreement between methods doesn't show that they're right.", "quantities": [{"quantity": "the energy of Ru(solid) + 6 CH4(g) → Ru(CH3C(CH2)C(CH2)CH2)* + 7.5 H2(g), in eV", "methods_and_checks": ["Plane-wave PAW DFT. rev-vdW-DF2 made the structures and vibrations, from starts that learned potentials proposed, and r²SCAN+rVV10, optB88-vdW and RPBE are single points on those structures. optB88-vdW is close kin to rev-vdW-DF2, so their agreement shows little, and RPBE has no dispersion, so it binds large fragments too weakly. A star marks what is adsorbed. Each fragment is alone in its cell on a clean face, where a film that grows is crowded and rough. Energies are electronic, with no zero-point energy unless they say so. Against 9 binding energies of H, O and small molecules on Ru, Rh and Ir, derived from measurements, the mean absolute error was 0.33 eV (29% of the mean size) in rev-vdW-DF2, 0.49 (43%) in r²SCAN+rVV10, 0.33 (29%) in optB88-vdW and 0.29 (25%) in RPBE. In rev-vdW-DF2, all of them were too strong. RPBE's error is mostly that of NH₃ and two alkanes, which it binds too weakly or not at all. In rev-vdW-DF2, 7 differences between them of over 0.2 eV (0.61 on average) were 25% off, and 100% had the right sign. So rev-vdW-DF2 missed our pass mark (0.2 eV and 25%, with differences under 50% off and 85% right in sign). Trends between faces are barely tested. No measured case had a halogen, a precursor or a large ligand, or was on Mo or a compound. In all 26 whole reactions that were checked against tabulated enthalpies (of metal halides, carbonyls and RuO₄), all four methods put the way from the gaseous precursor to the film too far uphill, by a mean 1.6 to 1.9 eV a molecule (47% to 57% of the mean size). Their spread doesn't show this error, and how it's shared among the steps is unknown."], "members": [{"member": "CsCl-type RuSi(110)", "rev-vdW-DF2": 5.64, "r²SCAN+rVV10": 6.19, "optB88-vdW": 5.61, "RPBE": 7.58}, {"member": "Ru(10-15)", "rev-vdW-DF2": 3.29, "r²SCAN+rVV10": 3.6, "optB88-vdW": 3.31, "RPBE": 5.53}, {"member": "RuAl(100)", "rev-vdW-DF2": 5.26, "r²SCAN+rVV10": 6.2, "optB88-vdW": 5.02, "RPBE": 6.74}], "agreement": {"margin": 0.05, "all methods but RPBE": {"on_each_member's_sign": {"agree": 3, "disagree": 0}, "on_each_pair's_order": {"agree": 2, "disagree": 0, "too_close_to_tell": 1}}, "all methods": {"on_each_member's_sign": {"agree": 3, "disagree": 0}, "on_each_pair's_order": {"agree": 2, "disagree": 0, "too_close_to_tell": 1}}, "r²SCAN+rVV10 against rev-vdW-DF2": {"on_each_member's_sign": {"agree": 3, "disagree": 0}, "on_each_pair's_order": {"agree": 2, "disagree": 0, "too_close_to_tell": 1}, "mean_difference": 0.6, "mean_absolute_difference_as_percent_of_the_mean_size": 12.7, "mean_absolute_difference_in_changes_between_members_as_percent_of_their_mean_size": 26.8}, "optB88-vdW against rev-vdW-DF2": {"on_each_member's_sign": {"agree": 3, "disagree": 0}, "on_each_pair's_order": {"agree": 3, "disagree": 0}, "mean_difference": -0.0833, "mean_absolute_difference_as_percent_of_the_mean_size": 2.0, "mean_absolute_difference_in_changes_between_members_as_percent_of_their_mean_size": 11.1}, "RPBE against rev-vdW-DF2": {"on_each_member's_sign": {"agree": 3, "disagree": 0}, "on_each_pair's_order": {"agree": 3, "disagree": 0}, "mean_difference": 1.89, "mean_absolute_difference_as_percent_of_the_mean_size": 39.9, "mean_absolute_difference_in_changes_between_members_as_percent_of_their_mean_size": 32.3}}}]}